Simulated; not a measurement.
{"formula": "CoIn2", "space_group": "P-1", "property": "a calculation that gave no result", "of": {"calculation": "magnetocrystalline anisotropy", "settings": {"functional": "r2SCAN", "self-consistent": false}}, "method": {"name": "magnetocrystalline anisotropy, for the crystal as relaxed in r²SCAN", "program": "dft"}, "notes": ["The remaining notes are on the crystal's structure and ground state.", "r²SCAN puts the magnetic metals Cr, Fe and Co too low in energy beside many of their compounds, so one that has been made can seem unstable, most of all where that element is among its competing phases.", "r²SCAN can give a metal moments that are too large, or that the real one lacks, and can choose the wrong order."], "caution": "The crystal's structure or ground state is in some doubt; see the notes after the results.", "structure": {"cell": {"a": 5.322, "b": 9.301, "c": 9.375, "alpha": 75.49, "beta": 89.86, "gamma": 82.07}, "sites": [["Co", "2i", 0.0168, 0.0061, 0.2495], ["Co", "2i", 0.1108, 0.495, 0.3907], ["Co", "2i", 0.3887, 0.5058, 0.109], ["Co", "2i", 0.4798, 0.996, 0.2507], ["In", "2i", 0.1308, 0.4228, 0.8909], ["In", "2i", 0.1869, 0.2435, 0.6079], ["In", "2i", 0.1949, 0.2583, 0.2707], ["In", "2i", 0.2306, 0.0803, 0.9761], ["In", "2i", 0.2688, 0.92, 0.5238], ["In", "2i", 0.3026, 0.7432, 0.2298], ["In", "2i", 0.3161, 0.7565, 0.8917], ["In", "2i", 0.3697, 0.5745, 0.6104]], "relaxed_in": "r²SCAN", "starting_structure": "a measured one from the Crystallography Open Database"}, "ground_state": {"method": "r²SCAN", "program": "dft", "energy_above_hull_meV_per_atom": 54, "magnetic_order": "ferrimagnetic", "kind_of_order_is_decided_in_this_method": false}, "notes_on_the_results": {"notes": ["The anisotropy is not settled, since the spins' response to spin–orbit coupling comes out unstable. An unstable response may be the method's fault, or the calculated collinear order may be no minimum.", "The remaining notes are on the crystal's structure and ground state.", "The crystal's relaxation began in space group Fddd with 12 atoms in the primitive cell, and didn't keep that symmetry.", "The magnetic order is undecided, since the lowest states are too close to rank with confidence."]}, "run_times": {"this_calculation": ["r²SCAN single point with force-theorem magnetic anisotropy, stopped by an error, 2 runs (24 atoms, 96 k-points, spin-polarised): 9.5 to 20 min each on 16 vCPUs (AMD EPYC).", "r²SCAN single point with force-theorem magnetic anisotropy, stopped by an error (24 atoms, 96 k-points, spin-polarised): 6.0 min on 32 vCPUs (AMD EPYC).", "Together these used 11 vCPU-hours."]}}